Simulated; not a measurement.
{"formula": "Ce2Zr2O7", "space_group": "Fd-3m", "property": "electric field gradients and quadrupole couplings", "method": {"name": "r²SCAN+U (U = 1 eV on Ce)", "program": "dft", "known_error": "In our tests on 74 crystals, none a known magnet or with a U, 83 quadrupole couplings lay typically 10% from the measured ones, but small ones can be far off, and in four salts with nearly degenerate d orbitals Fe's Mössbauer splittings were mostly 1.6 to 3 times too large."}, "notes": ["The gradients are for atoms at rest. Vzz is the tensor's principal value of largest size. A coupling is the size of eQVzz/h, for the isotope's tabulated quadrupole moment Q (Stone, IAEA, INDC(NDS)-0833, 2021). A site's number counts its element's sites in the structure's order.", "Spin–orbit coupling is left out, which can move the gradients at and beside Ce. In our tests it moved some heavy elements' by next to nothing, and Bi's in Bi₂Se₃ by over half.", "The gradients are those of the magnetic state, whose order, uneven filling of the orbitals or slight distortion can give a site a gradient or an asymmetry that the structure's symmetry forbids. Where it makes a site's atoms differ, the largest is given. An NQR line leaves out the hyperfine field of that order, which would split it.", "The remaining notes are on the crystal's structure and ground state.", "In our tests on UO₂, CeO₂ and CeF₃, the gap in r²SCAN+U was about 1 to 3 eV too narrow (against the measured gaps in Chen and Kaltsoyannis, J. Phys. Chem. C 126, 11426, 2022; Lukens et al., Chemical Science, 2023; and Itoh et al., Journal of Luminescence, 2009).", "r²SCAN+U can choose the wrong magnetic order, or give one to a crystal that really has none."], "caution": "Some of these results are doubtful; see the notes after them.", "values": {"sites": {"Ce": {"Vzz_1e21_V_per_m2": null}, "Zr": {"Vzz_1e21_V_per_m2": 12.3, "asymmetry": 0.0, "isotope": "91Zr", "quadrupole_coupling_size_MHz": 52.2, "highest_NQR_line_MHz": 15.6}, "O1": {"Vzz_1e21_V_per_m2": 0.0}, "O2": {"Vzz_1e21_V_per_m2": -2.08, "asymmetry": 0.99, "isotope": "17O", "quadrupole_coupling_size_MHz": 1.29, "highest_NQR_line_MHz": 0.342}}}, "structure": {"origin_choice": 2, "cell": {"a": 10.756}, "sites": [["Ce", "16c", 0, 0, 0], ["Zr", "16d", 0.5, 0.5, 0.5], ["O", "8a", 0.125, 0.125, 0.125], ["O", "48f", 0.4171, 0.125, 0.125]], "relaxed_in": "r²SCAN+U (U = 1 eV on Ce)", "starting_structure": "a calculated one from the Materials Project"}, "ground_state": {"method": "r²SCAN+U", "program": "dft", "energy_above_hull_meV_per_atom": 0, "magnetic_order": "ferromagnetic", "kind_of_order_is_decided_in_this_method": false}, "notes_on_the_results": {"notes": ["In 10²¹ V/m², Vzz comes out as −15.8 (asymmetry 0.06) at Ce. That isn't given as a value, since the f shell may be partly filled, and this calculation can't be relied on for which of its orbitals are filled.", "By Löwdin's projections, O2's p orbital along the axis of Vzz holds 1.68 electrons, and the two across it 1.66 each on average. These counts move charge from anions to cations, so they compare only between sites with like neighbours, and to about 0.03 electron. In our tests an imbalance of under 0.2 electron followed the gradient poorly.", "Where the asymmetry is near 1, Vzz's sign and axis say little.", "The remaining notes are on the crystal's structure and ground state.", "The magnetic order is undecided, since the lowest states are too close to rank with confidence.", "An order of the f orbitals shifts atoms by up to 0.01 Å, which is averaged out in the structure that is given.", "The electrons with a U may settle in several states, and this is the lowest that a search found in this cell."]}, "run_times": {"this_property": ["r²SCAN+U single point with electric field gradients (22 atoms, 128 k-points, spin-polarised): 49 s on 16 vCPUs (AMD EPYC).", "r²SCAN+U single point (22 atoms, 128 k-points, spin-polarised): 50 s on 16 vCPUs (AMD EPYC).", "Together these used 26 vCPU-minutes."]}}